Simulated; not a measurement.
{"formula": "CaAuScS3", "space_group": "Cmcm", "property": "elastic stiffness", "method": {"name": "r²SCAN, from the stresses under strains of about 1% with the atoms relaxed, at 0 K", "program": "dft", "known_error": "In our tests of r²SCAN on semiconductors and insulators without moments, the bulk modulus was typically 6% from the measured one (167 crystals), and the shear modulus 4%, mostly too high (57)."}, "notes": ["The constants are the independent ones, in Voigt's notation, with x along a and y in the plane of a and b.", "The values leave out spin–orbit coupling.", "The remaining notes are on the crystal's structure and ground state.", "The gap in r²SCAN is typically 20 to 30% too narrow, by our tests."], "caution": "The crystal's structure or ground state is in some doubt; see the notes after the results.", "values": {"bulk_modulus_GPa": null, "shear_modulus_GPa": null, "young_modulus_GPa": null, "poisson_ratio": null, "elastically_stable": false, "elastic_constants_GPa": {"C11": 87.7, "C12": 23.9, "C13": 28.3, "C22": 64.4, "C23": 28.4, "C33": 194, "C44": -12.1, "C55": 21.5, "C66": 25.7}, "density_g_per_cm3": 4.7}, "structure": {"cell": {"a": 3.91, "b": 13.639, "c": 10.021}, "sites": [["Ca", "4c", 0, 0.3088, 0.25], ["Au", "4c", 0, 0.6364, 0.25], ["Sc", "4a", 0, 0, 0], ["S", "4c", 0, 0.9511, 0.25], ["S", "8f", 0, 0.3709, 0.521]], "relaxed_in": "r²SCAN", "starting_structure": "a calculated one from the Open Quantum Materials Database"}, "ground_state": {"method": "r²SCAN", "program": "dft", "energy_above_hull_meV_per_atom": 127, "magnetic_order": "none"}, "notes_on_the_results": {"notes": ["The crystal is mechanically unstable, and has no moduli: the strain ε₄ lowers its energy.", "The remaining notes are on the crystal's structure and ground state.", "The crystal's relaxation moved far from the starting structure."]}, "run_times": {"this_property": ["r²SCAN relaxation in a fixed cell for the elastic constants, 7 runs (12 atoms, 96 k-points): from 7 s to 26 s (both of those: 5 steps) on 16 vCPUs, summing to 1.8 min."]}}